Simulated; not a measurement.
{"formula": "CaAlSiO4F", "space_group": "C2/c", "property": "point defect", "of": {"defect": "O vacancy", "site": ["O", "8f", 0.196, 0.4345, 0.9075]}, "method": {"name": "HSE06 supercell at one k-point, with the atoms held where r²SCAN left them after a search in PBEsol, and corrected for its size", "program": "VASP 6.6.1, with our DFT code for the band gap and the permittivities, and pydefect 0.10.1 for the correction", "known_error": "Seven anion vacancies' levels were 0.5 eV from measured ones on average."}, "notes": ["Charges from +2 to 0 were calculated, in a supercell of 80 atoms whose images lie 9.8 Å apart. There, at one mean-value k-point, away from Γ, VASP relaxed nine defect structures with PBEsol, and then, with r²SCAN, the best at each charge that the defect held. A relaxation stops, often at its first step in the second functional, once it is predicted to gain under 4 meV more in the first or 8 meV in the second, and that gain is counted. One that runs out of steps may have up to 50 meV left. The size correction (after Kumagai and Oba) uses a static permittivity of 7.2 to 12.4 by axis. Of two sites it is on the one that is lowest at a charge of +2, by 1.32 eV in PBEsol. Its other charges were started only there, and on another site its levels may differ.", "The remaining notes are on the crystal's structure and ground state.", "The gap in r²SCAN is typically 20 to 30% too narrow, by our tests."], "caution": "Some of these results are doubtful; see the notes after them.", "values": {"host_band_gap_eV": 7.27, "stable_charges": [2, 0], "further_charges_may_be_stable": true, "transition_levels": [{"charges": "+2/0", "above_valence_band_eV": 3.97, "below_conduction_band_eV": 3.3}]}, "structure": {"cell": {"a": 6.445, "b": 8.503, "c": 6.923, "beta": 114.81}, "sites": [["Ca", "4e", 0, 0.3356, 0.25], ["Al", "4a", 0, 0, 0], ["Si", "4e", 0, 0.6855, 0.25], ["O", "8f", 0.0981, 0.2054, 0.6113], ["O", "8f", 0.196, 0.4345, 0.9075], ["F", "4e", 0, 0.0676, 0.25]], "relaxed_in": "r²SCAN", "starting_structure": "a measured one from the Crystallography Open Database"}, "ground_state": {"method": "r²SCAN", "program": "our DFT code", "energy_above_hull_meV_per_atom": 0, "magnetic_order": "none"}, "notes_on_the_results": {"notes": ["VASP then ran HSE06 on three of the defect's structures and on the perfect cell, with the atoms held. Those are the states that were stable in r²SCAN or might become so, and the hybrid hasn't tested any other charge. The valence-band top is the perfect cell's highest level, moved by r²SCAN's step from its k-point to the true top, and the gap of 7.3 eV is HSE06's by our DFT code.", "As the Fermi level rises through the gap, the defect's charge goes from +2 to 0. (+2/0) lies 3.97 eV above the valence-band top and 3.30 eV below the conduction-band bottom. It takes more than one electron at once (negative U), and there the charge +1 lies 0.46 eV higher. No negative state was found to be stable in the gap.", "Counting from the valence-band top, the study from r²SCAN's energies, in the same gap, has (+2/0) at 3.88 eV.", "At a charge of +2, its nearest Si (at first 1.63 Å away) moves about 0.95 Å outwards, and its nearest Al (at first 1.87 Å away) moves about 0.35 Å outwards. At a charge of 0, its nearest Si (at first 1.63 Å away) moves about 0.15 Å inwards, and its nearest Al (at first 1.87 Å away) moves about 0.05 Å outwards.", "No run was made at a negative charge, since the search stops where PBEsol shows no level of the defect's own for more electrons, so such a state isn't ruled out.", "HSE06 often makes so wide a gap too narrow, by a few tenths of an eV or, in the widest, by over 2 eV, so levels may lie further from one edge or both than is given, and one just inside the true gap may be missed."]}, "run_times": {"this_property": ["Our DFT code, r²SCAN single point (16 atoms, 63 k-points): 8 s on 4 vCPUs (AMD EPYC).", "Our DFT code, HSE06 single point (16 atoms, 30 k-points): 19 s on 16 vCPUs (AMD EPYC).", "Our DFT code, r²SCAN single point with band energies (16 atoms, 135 k-points, bands at 4 k-points): 17 s on 4 vCPUs (AMD EPYC).", "Our DFT code, r²SCAN DFPT Γ-point phonons, permittivity and Born charges with their ground state (16 atoms, 63 k-points, further k-points of its own for the field's response): 32 s on 16 vCPUs (AMD EPYC).", "pydefect, finite-size charge corrections, 9 runs: 1 to 3 s each on 4 vCPUs, summing to 18 s.", "Its runs, timed or not, include those on the perfect crystal, and the semilocal search for the defect's structures."]}}